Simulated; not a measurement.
{"formula": "In3(PO4)2", "space_group": "I-43d", "property": "point defect", "of": {"defect": "P vacancy"}, "method": {"name": "r²SCAN supercell at one k-point, searched from several starting structures in PBEsol, corrected for its size, and set against HSE06's band edges", "program": "VASP 6.6.1, with our DFT code for the band edges and the permittivity, and pydefect 0.10.1 for the correction", "known_error": "This sort of defect wasn't checked systematically, but donors' levels deeper than 0.1 eV were 0.4 eV from measured ones on average, and anion vacancies' 0.6 eV; formation energies were 0.5 eV off for Schottky and Frenkel pairs, nearly all in halides, and a like calculation of neutral oxygen vacancies was 0.8 eV off."}, "notes": ["Only the nearest neighbours are listed, so longer bonds may be left out.", "The remaining notes are on the crystal's structure and ground state.", "The gap in r²SCAN is typically 20 to 30% too narrow, by our tests."], "caution": "Some of these results are doubtful; see the notes after them.", "structure": {"cell": {"a": 11.165}, "sites": [["In", "24d", 0.2558, 0, 0.25], ["P", "16c", 0.0452, 0.0452, 0.0452], ["O", "16c", 0.214, 0.214, 0.214], ["O", "48e", 0.0376, 0.3812, 0.1263]], "relaxed_in": "r²SCAN", "starting_structure": "a measured one from the Crystallography Open Database"}, "values": {"stable_charges": null, "transition_levels": null, "formation_energy_with_fermi_level_at_valence_band_top_eV": null, "formation_energy_with_fermi_level_in_mid_gap_eV": null}, "ground_state": {"method": "r²SCAN", "program": "our DFT code", "energy_above_hull_meV_per_atom": 0, "magnetic_order": "none"}, "notes_on_the_results": {"notes": ["Charges from +3 to −1 were calculated, in a supercell of 52 atoms whose images lie 9.7 Å apart. There, at one mean-value k-point, away from Γ, VASP relaxed 13 defect structures with PBEsol, and then, with r²SCAN, the best at each charge that the defect held. A relaxation stops, often at its first step in the second functional, once it is predicted to gain under 4 meV more in the first or 8 meV in the second, and that gain is counted. One that runs out of steps may have up to 50 meV left. The size correction (after Kumagai and Oba) uses a static permittivity of 24.", "The band edges are HSE06's, by our DFT code, 4.5 eV apart. Aligned by the mean electrostatic potential, HSE06's valence-band top lies 0.44 eV below r²SCAN's, and its conduction-band bottom 0.28 eV above r²SCAN's, whose gap is 3.76 eV with the supercell's settings. Unless it is said below, a deep level stays put while those edges move, so its depth changes by that edge's shift.", "The defect's levels aren't settled, since at a charge of +3, +1 and −1 the whole cell rearranged. Started from the same rearrangement, the perfect supercell gains nothing that matters in PBEsol, so the rearrangement is the defect's own, and reaches too far for this cell.", "The study goes on without counting those runs of the defect, so none of the numbers below is settled. That leaves no calculated state at a charge of +3 and −1, though one there may be stable. It may lie far lower, so any formation energy below may be far too high, and any charge beyond those that were calculated is a guess. As the Fermi level rises through the gap, the defect's charge goes from +2 to +1, then 0. (+2/+1) lies 1.02 eV above the valence-band top and 3.46 eV below the conduction-band bottom. (+1/0) lies 2.44 eV above the valence-band top and 2.04 eV below the conduction-band bottom.", "At a charge of +1, one O atom nearby moves 1.7 Å away from the site, and then has 3 In at 2.00 to 2.33 Å, while one other O atom moves 1.4 Å towards the site, and 3 atoms have between them formed 2 O–O bonds of 1.43 to 1.50 Å. At a charge of 0, with one unpaired electron and 67% of the atoms' spin on two In and one O, one O atom nearby moves 1.3 Å towards the site, and then has 2 O at 1.41 to 1.52 Å, while one other O atom moves 1.0 Å. At a charge of +2, with one unpaired electron and 68% of the atoms' spin on two O, one O atom nearby moves 1.6 Å away from the site, and then has 3 In at 2.01 to 2.42 Å, while one other O atom moves 1.4 Å towards the site, and 3 atoms have between them formed 2 O–O bonds of 1.36 to 1.42 Å.", "Formation energy, not settled: 11.45 eV with the Fermi level in mid-gap (8.18 eV at the valence-band top and 11.65 eV at the conduction-band bottom), under the conditions of growth that favour the defect most, with a chemical potential, counted from the element at 0 K, of −0.91 eV for P, in equilibrium with solid In₂O(PO₄) from the Materials Project and solid InPO₄ from the Materials Project. Under the conditions that favour it least, it costs 0.29 eV more.", "At a charge of 0 the defect can capture a hole from the valence-band top, which frees 2.44 eV. Its luminescence isn't settled, since its levels aren't, so these numbers are only for information. The atoms then move, by 11.3 amu^½ Å in mass-weighted distance, and give 1.58 eV to phonons, so the emission peaks at 0.86 eV. Of that relaxation, 0.37 eV is the correction for the cell's size, mostly for the ions' polarisation beyond it. The motion and its forces are only those within the cell. By the forces that set off that motion, the phonons' mean energy is 36 meV, and so the Huang–Rhys factor is 44. That makes the band 0.56 eV wide at half its height in the cold, and 0.72 eV at 300 K. The two states' parabolas cross 0.12 eV up, which is the classical barrier to capture without light. Any error in HSE06's gap passes into these energies.", "At a charge of +3, +1 and −1 at least one starting structure didn't settle, or rearranged the whole cell, and is left out.", "These further numbers aren't settled. States at a charge of +3, +1 and −1 aren't counted, since the whole cell rearranged. If they are counted, then by r²SCAN's own states, at +3, +2, +1, 0 and −1, (+3/−1) lies 1.75 eV above the valence-band top, and the uncounted state at a charge of +1 misses being stable by 0.53 eV. The formation energy in mid-gap is then 6.47 eV, under the conditions of growth that favour the defect most."]}, "run_times": {"this_property": ["Our DFT code, r²SCAN single point (52 atoms, 3×3×3 k-mesh): 27 s on 4 vCPUs (AMD EPYC).", "Our DFT code, HSE06 single point with band energies (52 atoms, 2×2×2 k-mesh, bands at 1 k-point): 2.1 min on 16 vCPUs (AMD EPYC).", "Our DFT code, r²SCAN single point with band energies (52 atoms, 3×3×3 k-mesh, bands at 4 k-points): 16 s on 16 vCPUs (AMD EPYC).", "Our DFT code, r²SCAN DFPT Γ-point phonons, permittivity and Born charges with their ground state (52 atoms, 3×3×3 k-mesh, further k-points of its own for the field's response): 2.8 min on 16 vCPUs (AMD EPYC).", "pydefect, finite-size charge corrections, 24 runs: 2 to 4 s each on 4 vCPUs, summing to 51 s.", "Its runs, timed or not, include those on the perfect crystal, and any on an element, but not those behind its hull of competing phases."]}}